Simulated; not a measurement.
{"formula": "LiCu3TiS4", "space_group": "P-43m", "property": "each d shell's own U and V, and the gap and moments with them", "method": {"name": "linear response for U and V in r²SCAN, starting from the crystal as relaxed in r²SCAN", "program": "dft", "settings": {"element": "Ti"}, "run_in": "r²SCAN+U+V", "as_run": ["The DFT code calculated U and V by linear response in r²SCAN, without spin and with no atom moved, and repeated that until they were self-consistent."], "by_quantity": ["band gap: r²SCAN with its own U and V"], "in_general": "U, the repulsion within a d shell, and V, that with the ligands' p shells, come from their occupations' response to shifted levels, self-consistently in r²SCAN, on the ground state's structure and magnetic order. A U belongs to its functional and orbitals, here the 2+ ions'. Gaps missed measured ones by 0.4 eV on average in chlorides, bromides and chalcogenides, and 1 in oxides. MnF₂'s is over 3 eV too narrow. The DFT code calculates the states, their responses and each U and V. Our own scripts take means, gaps and orbitals' shares from its outputs, and the middle of any V that it gives only as a range.", "caveats": ["U and V are calculated, but the orbitals on which they act were chosen here partly for giving gaps nearer to some measured ones, perhaps including this crystal's."]}, "notes": ["The DFT code calculated U and V by linear response in r²SCAN, without spin and with no atom moved, and repeated that until they were self-consistent.", "The d shell is full on Cu, which gets no U, since a full shell barely responds."], "structure": {"cell": {"a": 5.475}, "sites": [["Li", "1a", 0, 0, 0], ["Cu", "3c", 0, 0.5, 0.5], ["Ti", "1b", 0.5, 0.5, 0.5], ["S", "4e", 0.2603, 0.2603, 0.2603]], "relaxed_in": "r²SCAN", "starting_structure": "a calculated one, made by putting other elements into a structure from the Materials Project or the Crystallography Open Database and relaxing it with the learned potential PET-OMat"}, "values": {"mean_U_by_linear_response_in_r²SCAN_in_eV": 4.72, "mean_V_to_the_ligands_by_linear_response_in_r²SCAN_in_eV": 0.25, "band_gap_by_r²SCAN+U+V_in_eV": 2.03, "band_gap_by_r²SCAN+U_with_its_own_U_and_no_V_in_eV": 1.96, "largest_moment_of_an_atom_by_r²SCAN+U+V_in_μB": 0}, "notes_on_the_results": {"notes": ["U: Ti 4.72 eV. V: Ti–S 0.25 eV at 2.27 Å.", "Raising the d levels of one Ti atom drives electrons out of its shell at 0.691 per eV with the potential held, and at 0.162 once the other electrons have responded. U is roughly the difference of those two rates' reciprocals.", "Occupations of the natural d orbitals, out of 1: Ti, 2.48 electrons, 0.27 × 3, 0.21 × 2 of each spin.", "Band gap: U and V give 2.03 eV, the same U alone gives 1.96 eV, and plain r²SCAN gives 1.72 eV.", "Within 0.3 eV of the k-mesh's band edges, the valence band is 54% Cu d, 37% S p and 5% Ti d, and the conduction band 58% Ti d, 16% S p, 6% Cu d and 19% other orbitals. Here d is counted on the 2+ ions' orbitals, and the other orbitals are all the rest, such as s bands and the other cations' empty shells."]}, "run_times": {"this_calculation": ["r²SCAN+U+V self-consistent Hubbard parameters by DFPT with ground states and bands (9 atoms, 3×3×3 k-mesh, 4-point q-mesh): 3.8 min on 4 vCPUs (AMD EPYC)."]}}